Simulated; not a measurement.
{"material": "amorphous SiO₂/largely crystalline HfO₂ with an oxide layer of 75% In and 25% Mg", "family": "dipole layers between amorphous silica and largely crystalline hafnia", "design": {"dopant": "Mg", "codopant": "In", "share": 75}, "added_cations_1e14_per_cm2": {"In": 5.44, "Mg": 1.81}, "method": "Learned potentials made this structure. NEP89 quenched the two films, and PET-MAD relaxed them, and then, with every mass set to 25 u, melted the middle of the stack at 5000 K, held it at 3200 K for 4.5 ps, cooled it to 1400 K in 9 ps and then to 100 K, and relaxed it. r²SCAN at 500 eV (PAW, Γ point, dipole correction) then relaxed it for up to 12 steps, towards 0.12 eV/Å. Atoms tagged 0 stayed where the potentials put them, and those tagged 2 moved as one body. The undoped stacks' and crystalline oxides' values were calculated beforehand in the DFT code, with the same PAW files. A threshold shift is the vacuum step of a blank, which is the same stack with a layer of HfO₂, less this stack's.", "check_against_measurements": "This method missed its check: for six elements, differences between mean shifts were 0.32 V off, where 0.25 was allowed and predicting no change gives 0.44. That supports a large change's direction, and not its size. The other quantities are unchecked. No measured shift was compared for In.", "limits": "There is no silicon channel, gate metal or fixed charge, and the layer was put at the interface by hand. The potentials have no explicit long-range electrostatics. PET-MAD's energies favour large dipoles more than r²SCAN's do, so it probably exaggerates differences between layers. The slab's free faces can set its gap. The melt's height is fixed by an assumed volume for each oxide, which the added thickness mostly repeats.", "note": "This is one small glass. Its step scatters from glass to glass by 0.6 to 1.2 V, depending on the layer, so only the mean of many is a prediction. A state's shares are as the DFT code divides it among the atoms, and another division would give other shares.", "zero_of_the_shifts": "The blank only adds HfO₂ to HfO₂, which should shift nothing, yet its vacuum step lies 0.26 ± 0.05 V from that of the stack with no layer, for an unknown cause. So the zero of these shifts is unsure by about that much, and those from the blank were mostly more negative than the measured ones.", "threshold_shift_of_all_cells_V": {"mean": -0.276, "standard_error": 0.065, "cells": 128, "mean_from_the_stack_with_no_layer": -0.012}, "r2SCAN": {"vacuum_step_hafnia_less_silica_eV": -1.206, "slab_gap_eV": 3.412, "highest_filled_state_shares": {"O": 0.95, "Si": 0.0, "Hf": 0.03, "In": 0.01, "Mg": 0.01}, "lowest_empty_state_shares": {"O": 0.58, "Si": 0.04, "Hf": 0.05, "In": 0.33, "Mg": 0.01}, "threshold_shift_V": 0.23, "largest_force_left_eV_per_angstrom": 0.086, "dopants": {"In": {"effective_coordination_number": 4.8, "oxygen_bond_angstrom": 2.124, "share_of_its_oxygens_on_Si": 0.26, "share_of_its_oxygens_on_Hf": 0.74}, "Mg": {"effective_coordination_number": 4.52, "oxygen_bond_angstrom": 2.008, "share_of_its_oxygens_on_Si": 0.0, "share_of_its_oxygens_on_Hf": 1.0}}, "Si_O_Si_bridges": 43, "oxygens_on_one_Si": 10, "O_O_bonds": 0}, "structure_from_the_learned_potentials": {"cell_angstrom": [10.5, 10.5, 29.0], "elements": "O O O O O O Si O Si Si Si O O O O O Si Si Si O O O O O O Si Si Si O O O Si O O O O Si O O O O Si O O O O Si Si O O Si Si O O Si O O O O O Si Si Si Si O O O Si O O O Si O O Hf O O Hf O Hf O O O Hf O Hf O O O O Hf O Hf Hf Hf Hf O O O O O O Hf O O O Hf O Hf O O O O Hf O O Hf Hf O O O Hf O O Hf O Hf O O O Hf Hf O O O Hf Hf O O O O Hf O O O O In Mg O In In In O O Mg O O In O In O O O", "tags": "1011100110110100010100100110001000010111100100001000111100111110010101012111221222212211122121112112112221111211222212122112211221112212211122211111111111111111111", "positions_angstrom": [[7.784, 2.752, 9.778], [5.072, 6.774, 6.609], [7.341, 5.515, 9.463], [9.271, 3.14, 12.95], [0.458, 10.377, 13.35], [7.881, 7.636, 6.272], [1.552, 8.604, 6.614], [2.895, 8.306, 14.319], [4.301, 5.277, 9.861], [4.148, 9.952, 6.447], [6.778, 8.181, 12.596], [3.098, 5.272, 10.943], [2.979, 3.093, 6.516], [4.093, 2.35, 12.611], [3.766, 5.393, 8.339], [9.77, 1.144, 8.704], [4.413, 2.364, 6.748], [3.595, 8.672, 12.912], [8.202, 1.289, 9.107], [5.34, 4.028, 10.053], [1.189, 4.68, 8.098], [5.832, 3.13, 6.44], [1.678, 1.49, 11.79], [2.469, 7.542, 7.479], [9.342, 5.638, 5.551], [2.069, 6.505, 11.275], [3.292, 1.149, 11.941], [9.357, 4.074, 5.997], [6.7, 7.83, 8.464], [0.802, 9.751, 7.478], [1.161, 6.69, 9.939], [0.252, 5.694, 8.959], [4.373, 0.968, 5.9], [9.897, 6.681, 7.959], [2.63, 5.498, 6.016], [7.259, 7.603, 11.127], [3.447, 0.871, 8.901], [7.421, 9.68, 12.585], [0.654, 10.108, 10.292], [7.059, 1.692, 12.266], [7.363, 4.327, 11.747], [7.42, 2.819, 6.72], [1.883, 1.278, 8.718], [9.872, 7.565, 15.619], [0.444, 3.66, 5.91], [4.423, 2.023, 8.336], [1.805, 4.212, 6.641], [0.62, 0.262, 8.717], [5.085, 6.662, 10.158], [3.784, 10.035, 8.039], [9.432, 7.019, 6.418], [6.34, 7.835, 6.886], [3.474, 10.272, 12.775], [9.897, 4.86, 10.055], [6.63, 6.944, 9.798], [1.137, 6.022, 12.554], [8.34, 2.939, 5.311], [7.462, 1.465, 7.653], [5.168, 8.249, 12.784], [3.816, 0.742, 10.454], [6.973, 4.094, 10.152], [7.647, 3.093, 12.798], [0.558, 0.576, 14.858], [3.541, 6.37, 7.064], [8.438, 3.956, 7.396], [7.566, 0.166, 10.077], [2.795, 9.296, 5.742], [7.861, 0.405, 11.675], [5.598, 9.187, 6.322], [9.411, 0.848, 11.659], [0.24, 7.899, 5.875], [0.466, 0.403, 11.76], [7.826, 3.038, 21.67], [9.986, 6.506, 18.302], [2.571, 2.946, 16.173], [4.36, 6.217, 17.997], [7.826, 10.04, 21.671], [3.988, 1.285, 22.168], [0.887, 4.389, 15.876], [1.322, 6.534, 23.263], [7.87, 1.287, 23.628], [10.354, 6.536, 21.869], [10.353, 3.036, 21.871], [7.747, 3.292, 19.568], [2.617, 4.784, 23.639], [1.323, 3.034, 23.263], [1.451, 8.562, 18.184], [6.113, 2.639, 18.7], [8.703, 1.272, 19.918], [7.87, 4.786, 23.626], [6.577, 3.033, 23.257], [6.084, 6.383, 16.083], [9.24, 4.785, 22.155], [2.405, 3.006, 19.558], [5.781, 7.665, 17.707], [7.713, 9.808, 19.532], [0.176, 1.284, 23.683], [8.774, 4.872, 16.436], [7.912, 7.624, 17.384], [5.43, 1.283, 23.689], [0.763, 9.874, 15.968], [9.166, 10.083, 17.985], [1.323, 10.033, 23.263], [0.176, 4.786, 23.685], [2.576, 6.538, 21.681], [3.808, 4.591, 20.121], [10.442, 4.609, 17.775], [9.163, 4.775, 20.062], [4.801, 1.215, 17.967], [10.352, 10.034, 21.872], [6.976, 3.428, 14.228], [3.801, 1.356, 19.922], [5.101, 10.034, 21.876], [6.576, 6.533, 23.256], [2.617, 1.288, 23.64], [5.429, 8.283, 23.688], [2.626, 8.905, 16.341], [9.24, 1.285, 22.156], [1.066, 1.175, 19.715], [2.575, 3.039, 21.68], [7.827, 6.538, 21.67], [8.22, 6.578, 19.5], [9.152, 3.02, 18.124], [2.618, 8.287, 23.637], [3.989, 8.284, 22.166], [9.158, 8.382, 20.013], [8.028, 6.532, 15.499], [5.43, 4.784, 23.688], [7.869, 8.286, 23.625], [3.623, 3.147, 17.949], [10.082, 8.342, 17.422], [10.163, 1.304, 18.345], [0.175, 8.283, 23.685], [5.101, 3.034, 21.876], [3.648, 8.293, 19.996], [6.577, 10.033, 23.258], [9.24, 8.284, 22.155], [1.129, 2.696, 17.727], [6.18, 10.286, 18.328], [6.651, 8.004, 19.576], [5.101, 6.533, 21.874], [3.988, 4.784, 22.167], [2.575, 10.04, 21.681], [1.473, 4.856, 19.1], [2.186, 6.87, 16.256], [2.805, 7.873, 11.715], [2.8, 6.468, 19.461], [5.074, 4.443, 18.63], [9.821, 1.49, 15.467], [2.474, 9.991, 19.543], [9.499, 3.508, 15.026], [0.907, 6.352, 14.7], [4.558, 8.611, 16.548], [7.439, 7.34, 13.766], [4.069, 6.121, 15.966], [1.853, 1.572, 14.937], [9.487, 5.516, 14.032], [4.987, 2.885, 14.326], [3.104, 0.091, 17.607], [9.749, 5.075, 12.032], [6.858, 5.129, 19.077], [3.673, 4.331, 15.193], [4.515, 1.803, 16.017]]}, "structure_after_r2SCAN": {"cell_angstrom": [10.5, 10.5, 29.0], "elements": "O O O O O O Si O Si Si Si O O O O O Si Si Si O O O O O O Si Si Si O O O Si O O O O Si O O O O Si O O O O Si Si O O Si Si O O Si O O O O O Si Si Si Si O O O Si O O O Si O O Hf O O Hf O Hf O O O Hf O Hf O O O O Hf O Hf Hf Hf Hf O O O O O O Hf O O O Hf O Hf O O O O Hf O O Hf Hf O O O Hf O O Hf O Hf O O O Hf Hf O O O Hf Hf O O O O Hf O O O O In Mg O In In In O O Mg O O In O In O O O", "tags": "1011100110110100010100100110001000010111100100001000111100111110010101012111221222212211122121112112112221111211222212122112211221112212211122211111111111111111111", "positions_angstrom": [[7.809, 2.732, 9.787], [5.072, 6.774, 6.609], [7.346, 5.47, 9.425], [9.391, 2.943, 12.715], [0.576, 9.912, 13.242], [7.881, 7.636, 6.272], [1.552, 8.604, 6.614], [2.908, 8.262, 14.163], [4.327, 5.238, 9.843], [4.148, 9.952, 6.447], [6.856, 8.0, 12.605], [3.117, 5.191, 10.903], [2.979, 3.093, 6.516], [4.074, 2.25, 12.582], [3.766, 5.393, 8.339], [9.77, 1.144, 8.704], [4.413, 2.364, 6.748], [3.714, 8.531, 12.812], [8.202, 1.289, 9.107], [5.357, 3.982, 10.02], [1.189, 4.68, 8.098], [5.832, 3.13, 6.44], [1.695, 1.234, 11.837], [2.469, 7.542, 7.479], [9.342, 5.638, 5.551], [2.102, 6.427, 11.24], [3.331, 1.006, 11.932], [9.357, 4.074, 5.997], [6.7, 7.83, 8.464], [0.802, 9.751, 7.478], [1.165, 6.66, 9.934], [0.252, 5.694, 8.959], [4.373, 0.968, 5.9], [9.897, 6.681, 7.959], [2.63, 5.498, 6.016], [7.332, 7.507, 11.102], [3.447, 0.871, 8.901], [7.333, 9.562, 12.572], [0.662, 9.989, 10.214], [7.091, 1.573, 12.194], [7.37, 4.249, 11.744], [7.42, 2.819, 6.72], [1.883, 1.278, 8.718], [10.081, 7.132, 15.578], [0.444, 3.66, 5.91], [4.423, 2.023, 8.336], [1.805, 4.212, 6.641], [0.62, 0.262, 8.717], [5.118, 6.614, 10.152], [3.784, 10.035, 8.039], [9.432, 7.019, 6.418], [6.34, 7.835, 6.886], [3.751, 10.124, 12.654], [9.877, 4.82, 9.995], [6.656, 6.903, 9.776], [1.18, 5.894, 12.491], [8.34, 2.939, 5.311], [7.462, 1.465, 7.653], [5.242, 7.953, 12.804], [3.833, 0.698, 10.424], [6.979, 4.068, 10.143], [7.772, 2.955, 12.679], [0.702, 0.138, 14.733], [3.541, 6.37, 7.064], [8.438, 3.956, 7.396], [7.602, 0.118, 10.042], [2.795, 9.296, 5.742], [7.872, 0.241, 11.656], [5.598, 9.187, 6.322], [9.442, 0.557, 11.745], [0.24, 7.899, 5.875], [0.504, 0.128, 11.745], [8.134, 2.36, 21.352], [10.222, 5.88, 18.148], [2.732, 2.48, 15.928], [4.615, 5.604, 17.784], [8.134, 9.361, 21.352], [4.296, 0.606, 21.849], [1.042, 3.865, 15.655], [1.63, 5.855, 22.944], [8.178, 0.608, 23.309], [10.662, 5.857, 21.55], [10.661, 2.357, 21.552], [8.008, 2.555, 19.257], [2.925, 4.106, 23.32], [1.631, 2.355, 22.945], [1.676, 7.971, 18.011], [6.383, 1.932, 18.365], [8.991, 0.61, 19.626], [8.178, 4.108, 23.307], [6.885, 2.355, 22.939], [6.287, 5.955, 15.908], [9.548, 4.106, 21.836], [2.672, 2.337, 19.263], [5.911, 7.198, 17.614], [7.926, 9.166, 19.258], [0.484, 0.606, 23.365], [8.962, 4.427, 16.333], [8.077, 7.041, 17.305], [5.738, 0.605, 23.37], [0.887, 9.606, 16.009], [9.252, 9.491, 17.698], [1.631, 9.355, 22.945], [0.484, 4.107, 23.366], [2.884, 5.859, 21.363], [4.077, 3.906, 19.818], [10.592, 3.978, 17.658], [9.457, 4.047, 19.693], [5.055, 0.575, 17.606], [10.66, 9.355, 21.553], [7.216, 3.192, 14.183], [4.082, 0.704, 19.631], [5.409, 9.356, 21.557], [6.884, 5.854, 22.938], [2.925, 0.609, 23.321], [5.737, 7.604, 23.37], [2.772, 8.437, 16.143], [9.548, 0.606, 21.837], [1.306, 0.512, 19.363], [2.883, 2.36, 21.362], [8.135, 5.859, 21.352], [8.388, 5.898, 19.224], [9.341, 2.304, 17.75], [2.926, 7.608, 23.318], [4.297, 7.605, 21.847], [9.424, 7.762, 19.663], [8.195, 6.122, 15.375], [5.738, 4.105, 23.37], [8.177, 7.607, 23.306], [3.877, 2.486, 17.652], [10.265, 7.756, 17.432], [10.433, 0.628, 17.936], [0.483, 7.604, 23.367], [5.409, 2.355, 21.557], [3.998, 7.653, 19.639], [6.885, 9.354, 22.939], [9.548, 7.605, 21.836], [1.35, 2.138, 17.476], [6.316, 9.503, 18.049], [6.884, 7.364, 19.464], [5.409, 5.855, 21.555], [4.296, 4.105, 21.848], [2.883, 9.362, 21.362], [1.743, 4.222, 18.833], [2.463, 6.38, 15.946], [2.875, 7.787, 11.617], [3.048, 5.825, 19.176], [5.327, 3.79, 18.321], [9.938, 1.058, 15.232], [2.764, 9.377, 19.267], [9.58, 3.062, 14.878], [1.005, 5.852, 14.642], [4.654, 8.006, 16.363], [7.633, 7.178, 13.717], [4.317, 5.662, 15.78], [2.018, 1.098, 14.723], [9.554, 5.169, 13.958], [5.257, 2.473, 14.192], [3.303, -0.422, 17.341], [9.805, 4.956, 11.959], [7.089, 4.408, 18.88], [3.93, 3.853, 15.104], [4.81, 1.178, 15.697]]}, "run_times": ["melt and quench of 2 cells with the learned potential PET-MAD, 64 runs (163 atoms): 2,043 to 5,865 s each on 4 vCPUs (AMD EPYC, Intel Xeon).", "r²SCAN relaxation, 128 runs (163 atoms): 87 to 713 s each on 16 vCPUs (AMD EPYC, Intel Xeon).", "HSE06 single point, 4 runs (163 atoms): 634 to 851 s each on 16 vCPUs (AMD EPYC, Intel Xeon)."]}